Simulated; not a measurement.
{"formula": "Li2GeS3", "space_group": "Cmc2_1", "property": "band gap", "method": {"name": "HSE06, without phonons or spin–orbit coupling, but for the values that name the coupling", "program": "dft", "known_error": "In our tests on 150 semiconductors to which it gave 1 to 4 eV, HSE06 missed the measured gap by 0.3 eV on average, and was up to about 1 eV too narrow in ionic ones."}, "notes": ["HSE06's band edges were sought on its k-mesh, at points where the ground state's bands lie at or near their edges, and where its own levels pointed to a narrower gap. So a place that symmetry doesn't fix is usually taken from those bands, and is only rough.", "Coordinates of k are in the reciprocal axes of the conventional cell."], "caution": "The crystal's structure or ground state is in some doubt; see the notes after the results.", "values": {"band_gap_eV": 3.51, "gap_type": "indirect", "valence_top_at": "Γ", "conduction_bottom_at": "near k = (1, 0.33, 0.32)", "least_direct_gap_eV": 3.76, "least_direct_gap_at": "near k = (1, 0.3, 0.27)", "band_gap_with_spin_orbit_eV": 3.5}, "structure": {"cell": {"a": 11.752, "b": 6.793, "c": 6.142}, "sites": [["Li", "8b", 0.1667, 0.154, 0], ["Ge", "4a", 0, 0.3334, 0.4844], ["S", "4a", 0, 0.3495, 0.8617], ["S", "8b", 0.1563, 0.1886, 0.3904]], "relaxed_in": "r²SCAN", "starting_structure": "a calculated one, made by putting other elements into a structure from the Materials Project or the Crystallography Open Database and relaxing it with the learned potential PET-OMat"}, "ground_state": {"method": "r²SCAN", "program": "dft", "energy_above_hull_meV_per_atom": 0, "band_gap_eV": 2.82, "magnetic_order": "none"}, "notes_on_the_results": {"notes": ["The gap with spin–orbit coupling is HSE06's, less the 0.01 eV that the coupling takes from the gap in r²SCAN on this structure.", "The remaining notes are on the crystal's structure and ground state.", "Learned potentials relaxed some other structures of this formula and put them higher, and DFT didn't calculate them, so one may still be lower."]}, "run_times": {"this_property": ["HSE06 single point with band energies (12 atoms, 48 k-points, bands at 3 k-points): 11 s on 16 vCPUs (AMD EPYC).", "r²SCAN+SOC single point with band energies (12 atoms, 48 k-points, with a search for the band edges over many further k-points): 32 s on 16 vCPUs (Intel Xeon).", "Together these used 11 vCPU-minutes.", "Of these, the runs added for a study of the band edges with spin–orbit coupling (methods run: r²SCAN+SOC) used 8.5 vCPU-minutes.", "A calculation may also rest on runs that weren't added for it."]}}